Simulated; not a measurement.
{"material": "amorphous Ga₂₃Sb₇Te₇₀", "nominal_atomic_percent": {"Ga": 23.0, "Sb": 7.0, "Te": 70.0}, "how_its_cells_were_made": "A learned potential (a NEP) cooled 6 melts of about 100 atoms (starting temperature 1200 K) at 0.7 K/ps, under 0.3 GPa, and another, PET-MAD, annealed them. VASP, in r²SCAN+rVV10 without spin, then relaxed each glass's atoms and volume at 0 K. The melts were cooled under a load, which was chosen to bring six trial glasses near their measured densities. So fast a quench leaves more disorder than a real glass has, and the composition may really crystallise or unmix.", "cell": "Number 5 of 6. One cell's values scatter about the glass's.", "atoms_in_the_cell": {"Ga": 23, "Sb": 7, "Te": 70}, "structure": {"method": "A learned potential's quench, last relaxed in r²SCAN+rVV10 by our DFT code.", "cubic_cell_side_angstrom": 15.058, "positions_angstrom": {"Ga": [[11.96, 11.98, 2.49], [14.54, 2.06, 0.52], [15.06, 13.26, 9.26], [0.25, 9.54, 10.92], [11.26, 2.71, 11.39], [14.0, 10.9, 5.24], [9.44, 2.13, 7.55], [9.55, 3.38, 4.25], [7.62, 13.6, 13.2], [10.52, 5.27, 7.96], [12.46, 8.91, 8.4], [6.16, 5.22, 13.51], [4.52, 14.48, 14.44], [14.86, 5.55, 2.36], [3.19, 7.26, 11.4], [14.51, 1.06, 12.08], [5.23, 11.18, 4.74], [6.73, 5.35, 2.52], [3.15, 6.48, 4.12], [3.32, 4.27, 7.66], [6.92, 5.28, 6.72], [9.56, 10.26, 0.13], [6.62, 11.74, 8.58]], "Sb": [[14.81, 4.84, 6.45], [3.06, 1.19, 9.62], [3.08, 6.88, 0.39], [6.69, 8.55, 11.59], [11.88, 7.13, 0.93], [2.07, 14.56, 5.6], [6.38, 12.29, 1.48]], "Te": [[7.45, 2.86, 5.87], [0.71, 7.01, 10.74], [5.98, 6.95, 0.44], [5.79, 9.56, 2.63], [6.19, 14.42, 7.97], [4.69, 10.92, 10.19], [8.86, 9.16, 9.95], [3.63, 9.11, 13.28], [0.77, 2.79, 4.71], [8.88, 6.94, 6.94], [2.36, 4.7, 2.36], [4.98, 1.88, 11.71], [10.64, 8.34, 13.83], [11.19, 14.81, 4.66], [13.4, 3.33, 2.48], [10.8, 10.04, 6.79], [14.81, 9.13, 7.08], [4.79, 8.07, 9.36], [5.81, 3.01, 1.95], [2.82, 8.71, 2.63], [12.81, 12.98, 10.55], [3.74, 4.92, 12.54], [7.49, 14.18, 5.52], [0.22, 13.34, 0.36], [2.92, 10.27, 5.53], [12.96, 1.32, 10.02], [2.16, 6.41, 6.6], [1.22, 10.88, 8.8], [11.21, 12.31, 15.05], [9.46, 14.65, 7.85], [13.76, 11.06, 14.38], [1.61, 0.84, 1.53], [11.41, 3.37, 6.21], [1.44, 14.53, 11.26], [9.65, 12.22, 3.7], [5.29, 14.06, 11.87], [9.83, 1.27, 2.77], [12.56, 6.38, 9.09], [10.97, 4.62, 14.9], [5.51, 4.97, 8.89], [12.61, 4.74, 12.66], [9.68, 14.34, 11.87], [1.55, 3.51, 9.46], [1.17, 12.04, 4.25], [14.6, 6.94, 0.16], [7.01, 14.92, 0.34], [14.82, 14.87, 7.2], [5.14, 13.71, 3.92], [13.46, 14.1, 3.0], [3.48, 2.48, 5.77], [12.74, 10.12, 10.8], [1.36, 10.74, 12.96], [9.31, 5.55, 2.82], [5.73, 6.56, 4.67], [8.9, 11.91, 9.88], [0.13, 3.38, 13.28], [3.7, 12.37, 0.61], [7.35, 11.04, 13.92], [7.96, 6.1, 11.89], [3.59, 13.23, 7.58], [8.91, 9.61, 2.63], [9.32, 3.57, 9.76], [10.41, 1.45, 13.53], [13.25, 0.05, 14.26], [6.87, 10.26, 6.48], [3.09, 1.59, 14.3], [7.21, 3.13, 14.64], [13.76, 6.65, 4.55], [13.2, 9.77, 3.04], [12.42, 12.32, 6.7]]}}, "density": {"method": "The volume that VASP's r²SCAN+rVV10 gave after the learned potential's quench.", "known_error": "It was about 4% under the measured density in 32 chalcogenide glasses and films.", "g_per_cm3": 5.54}, "thermal_conductivity": {"method": "Calculated by the harmonic theory of Allen and Feldman, in r²SCAN+rVV10 without spin, by our plane-wave PAW DFT code. That relaxed the cell's atoms again at its volume, to 0.003 eV/Å, and found its force constants by perturbation theory, at 420 eV and Γ. They were interpolated to 4×4×4 wavevectors. The long-ranged forces of the Born charges are left out in this cell, where the filled and empty levels at that k-point, which may be a defect's, lie within 0.5 eV, and the levels there are smeared by 0.05 eV. A mode's diffusivity sums its couplings to the others by the heat flux, and we gave that sum's delta function a Gaussian's standard deviation of 0.3 meV, which is four spacings of the lower half of the modes. The modes have Bose–Einstein statistics, and the structure is frozen at every temperature. Anharmonicity, the long free paths of sound waves, any electrons' heat and a film's interfaces are left out.", "known_error": "It usually reads low, and it failed its check on changes. For about 35 chalcogenide glasses and films at room temperature, it gave a median of about 0.75 of the measured value, and 0.6 to 1.15 for eight in ten. Most bulk selenides read about 0.7, as did Ge₂Sb₂Te₅, the best-measured film, while one laboratory's films and two Te-rich glasses mostly read high. It followed the changes among bulk Ge–Ga–Se glasses, but among like tellurides it did worse than assuming none. Other temperatures are unchecked, and many such glasses soften or crystallise below 600 K.", "at_300_k_w_per_m_k": 0.134, "along_x_y_and_z_at_300_k_w_per_m_k": [0.132, 0.137, 0.132], "by_temperature_w_per_m_k": {"100 K": 0.126, "150 K": 0.131, "200 K": 0.133, "250 K": 0.133, "300 K": 0.134, "400 K": 0.134, "500 K": 0.135, "600 K": 0.135}}, "run_times": ["r²SCAN+rVV10 relaxation, perturbation theory and Allen–Feldman sums in our DFT code (100 atoms): 4,797 s on 16 vCPUs (AMD EPYC)."]}